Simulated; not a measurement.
{"formula": "Ba2Au6ZnSi", "space_group": "Fm-3m", "property": "optical response and colour of a metal", "method": {"name": "r²SCAN", "program": "dft", "known_error": "In our tests on 21 metals, its reflectance near 633 nm missed the measured one by 4 percentage points in the median, but by 19 to 28 in copper, TiN and AuAl₂, and in an earlier test by 38 in VN."}, "notes": ["The spectrum is that of independent particles, without local fields or spin–orbit coupling. The free electrons' damping isn't calculated, but taken as 0.1 eV. The transitions between bands are smeared by 0.1 eV, and their lifetimes, which would smooth peaks and dips, are left out.", "A reflectance is a flat surface's at normal incidence, and the colour is that of its mirror reflection in daylight. They and ε are means over polarisations. The film is free-standing and has that mean ε, and the sunlight is AM1.5G. The sphere is far smaller than the wavelength, and a value for a range is a mean over photon energy. The dip is the lowest clear local minimum from 390 to 750 nm, and its place is only rough.", "r²SCAN puts the filled d bands of Au too high, so any transitions from them begin too low, in a true metal by some tenths of an eV.", "The lowest plasmon is taken as the first energy at which ε₁ rises through zero with an ε₂ under 2, or under 5 if that zero is sharp. The strongest peak of energy loss can lie far higher. Over 8 eV ε₁ often grazes zero, so the plasmon can be many eV wide, and another zero could have counted. Its energy hasn't been tested against measurement."], "values": {"unscreened_plasma_energy_of_free_electrons_eV": 4.81, "lowest_plasmon_eV": 10.17, "interband_onset_eV": null, "reflectance_percent": {"450 nm": 45, "550 nm": 27, "633 nm": 41, "650 nm": 46}, "permittivity_at_633_nm": {"ε1": -1.8, "ε2": 5.4}, "dip_in_reflectance": {"wavelength_nm": 550, "reflectance_percent": 27}, "interband_ε2": {"0.5 eV": 45, "0.75 eV": 58, "1 eV": 25, "1.25 eV": 11, "1.5 eV": 6.9, "2 eV": 5.1, "3 eV": 17, "5 eV": 4.5}, "plasmonic_quality_−ε1/ε2_at_633_nm": 0.34, "colour_CIELAB": {"L*": 63, "a*": 16, "b*": -17, "C*": 24}, "sunlight_absorbed_by_an_opaque_piece_percent": 39, "daylight_through_a_10_nm_film_percent": 54, "absorption_of_a_small_sphere_in_water_um2_per_um3": {"400 to 700 nm": 21, "700 to 1350 nm": 8.2}, "mean_interband_ε2_from_800_to_2500_nm": 28}, "structure": {"cell": {"a": 9.924}, "sites": [["Ba", "8c", 0.25, 0.25, 0.25], ["Au", "24e", 0.2537, 0, 0], ["Zn", "4a", 0, 0, 0], ["Si", "4b", 0.5, 0.5, 0.5]], "relaxed_in": "r²SCAN", "starting_structure": "a calculated one from the Alexandria database"}, "ground_state": {"method": "r²SCAN", "program": "dft", "energy_above_hull_meV_per_atom": 106, "magnetic_order": "none"}, "notes_on_the_results": {"notes": ["The mean ε₁ first rises through zero at 2.07 eV, but with an ε₂ of 5.4 that is too damped to count as a plasmon. The lowest zero that is sharp, or has little loss, is the plasmon at 10.17 eV.", "Up to 8 eV, the mean ε₂ of the transitions between bands has a local peak of 18 at 2.9 eV. It is already over 1 at 0.3 eV, the lowest energy that is looked at, so no onset is given. A clear window, in which it stays under 1 just above the plasmon, is looked for only where the plasmon lies under 5 eV.", "Between 0.5 and 5 eV, a small sphere of it in water absorbs with its most prominent peak at 1.90 eV, where its cross-section for each volume is 37 μm² per μm³ and ε is −2.9 + 5.5i. By 5 eV that cross-section has risen further, to 73. The sphere's plasmon needs ε₁ near −3.5 and a small ε₂."]}, "run_times": {"this_property": ["r²SCAN single point with independent-particle optics (10 atoms, 6×6×6 k-mesh, 155 bands, k·p interpolation between the k-points): 1.9 min on 4 vCPUs (Intel Xeon)."]}}